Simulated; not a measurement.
{"formula": "SrNi5Zn7", "space_group": "Imm2", "property": "orbital make-up of the electronic states", "method": {"name": "r²SCAN, with Löwdin's projections of the states", "program": "our DFT code", "known_error": "In our tests on 61 crystals, our DFT code and VASP agreed within 0.05 eV on a centre and 1 point on a share nine times in ten, but another choice of orbitals often changes a share by 10 to 60% of itself, and typically moves a centre by 0.1 eV, or by 0.3 for an early metal's d and 0.7 for a metal's p."}, "notes": ["Our DFT code projects the states on free atoms' orbitals, made orthogonal by Löwdin's method, and our own script averages over energy, so counts and shares are approximate.", "A shell's centre is the mean energy of the middle 80% of its filled states, over all its element's atoms, and its marks are the means around their 10% and 90% points. Its count includes its share of the bonds, so a formally empty shell has one too.", "In our tests against measurement (in arXiv:1505.05245 and arXiv:2007.11150), r²SCAN put the d states of Zn and Cd 1.6 to 3.2 eV too high.", "Energies are from the Fermi level, and states are counted down to −12 eV, or −17 for Zn 3d. A shell may have gaps between its marks, so its centre is a mean and needn't be a level. Weight in a distant band can pull a mark far out, and the centre too.", "Densities of states are of both spins, and are converged to about 5%, except beside narrow peaks and in dips. Those at the Fermi level are averaged over about 0.1 eV, so beside a steep edge they take in its tail.", "The empty d shell of Sr is projected on for the shares, and not for the counts.", "The d shell of Sr is wide enough to take in part of the neighbours' states, so its weight at the Fermi level can be too high."], "caution": "Some of these results are doubtful; see the notes after them.", "values": {"filled_shells": {"Ni 3d": {"electrons_per_atom": 9.0, "centre_eV": -1.72, "lower_mark_eV": -3.1, "upper_mark_eV": -0.7}, "Zn 3d": {"electrons_per_atom": 10.0, "centre_eV": -7.49, "lower_mark_eV": -8.0, "upper_mark_eV": -7.0}}, "states_at_the_fermi_level_per_eV_per_atom": 0.39, "mean_states_per_eV_per_atom_in_ranges_from_the_fermi_level": {"−1.5 to 0 eV": 1.12, "−0.3 to 0 eV": 0.46, "0 to 0.3 eV": 0.38, "0 to 1.5 eV": 0.43}, "shares_at_the_fermi_level_percent": {"Ni 3d": 47, "Sr 4d": 8, "Zn 3d": 1, "the rest": 44}, "states_at_the_fermi_level_per_eV_per_atom_of_its_element": {"Sr 4d": 0.39, "Ni 3d": 0.48, "Zn 3d": 0.008}}, "structure": {"cell": {"a": 4.989, "b": 8.546, "c": 8.477}, "sites": [["Sr", "2a", 0, 0, 0], ["Ni", "2b", 0, 0.5, 0.2689], ["Ni", "8e", 0.2483, 0.2509, 0.757], ["Zn", "2a", 0, 0, 0.3489], ["Zn", "2a", 0, 0, 0.661], ["Zn", "2b", 0, 0.5, 0.741], ["Zn", "4d", 0, 0.2769, 0.5031], ["Zn", "4d", 0, 0.3481, 0.0169]], "relaxed_in": "r²SCAN", "starting_structure": "a calculated one from the Alexandria database"}, "ground_state": {"method": "r²SCAN", "program": "our DFT code", "energy_above_hull_meV_per_atom": 58, "magnetic_order": "none"}, "notes_on_the_results": {"notes": ["Within 1.5 eV of the Fermi level the density of states, per eV and atom and averaged over about 0.1 eV, is highest (1.93) at −0.85 eV. It stays above half of that from −2.83 to −0.68 eV, which reaches beyond those 1.5 eV. Within 1.5 eV of the Fermi level it is lowest (0.36) at the upper end of that range.", "The rest of the states lies in shells that aren't named, such as most elements' outer s, or in no orbital, as between the atoms. At the Fermi level it is so large that the named shells are a poor description. Most metals' empty p shells aren't projected on, so their neighbours' counts and shares take in part of that weight."]}, "run_times": {"this_property": ["Our DFT code, r²SCAN single point with density of states, 2 runs (13 atoms, 8×8×8 k-mesh, 15×15×15 k-mesh for the density of states): 86 to 96 s each on 16 vCPUs (AMD EPYC).", "Of these, the runs added for the analysis of the shells (methods run: r²SCAN) used 23 vCPU-minutes.", "Of these, the runs added for the analysis of the Fermi level (methods run: r²SCAN) used 26 vCPU-minutes.", "A calculation may also rest on runs that weren't added for it."]}}